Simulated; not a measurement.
{"formula": "Cu5AuGe", "space_group": "Cmmm", "property": "Bader charges", "method": {"name": "r²SCAN, with Bader's analysis of the density", "program": "our DFT code", "known_error": "In our tests on over 100 crystals, our DFT code's and VASP's mean charges of an element differed by 0.01 e in the median, and by about 0.3 e at most, in perchlorates, where our DFT code's match a calculation with all the electrons."}, "notes": ["A Bader charge is not an oxidation state: in a salt it's usually smaller, and in an alloy it also counts how the atoms share the space.", "Our own script averages the atoms' charges, and gives any maximum of the density on a bond between two like atoms of a non-metal or metalloid to those atoms.", "Electrons between the atoms, as in an electride, count as an atom's unless the density has a maximum there.", "The values leave out spin–orbit coupling."], "structure": {"cell": {"a": 5.046, "b": 7.401, "c": 5.238}, "sites": [["Cu", "2a", 0, 0, 0], ["Cu", "8m", 0.25, 0.25, 0.2451], ["Au", "2d", 0, 0, 0.5], ["Ge", "2b", 0.5, 0, 0]], "relaxed_in": "r²SCAN", "starting_structure": "a calculated one from the Alexandria database"}, "values": {"mean_charges_e": {"Cu": 0.12, "Au": -0.57, "Ge": -0.04}, "mean_basin_volumes_Å3": {"Cu": 12.2, "Au": 20.2, "Ge": 16.6}}, "ground_state": {"method": "r²SCAN", "program": "our DFT code", "energy_above_hull_meV_per_atom": 103, "magnetic_order": "none"}, "run_times": {"this_property": ["Our DFT code, r²SCAN single point with Bader charges (7 atoms, 1,024 k-points): 47 s on 4 vCPUs (Intel Xeon)."]}}